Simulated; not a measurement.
{"formula": "YVFe11", "space_group": "Imm2", "property": "electric field gradients and quadrupole couplings", "method": {"name": "r²SCAN", "program": "dft", "known_error": "In our tests on 74 crystals, none a known magnet or with a U, 83 quadrupole couplings lay typically 10% from the measured ones, but small ones can be far off, and in four salts with nearly degenerate d orbitals Fe's Mössbauer splittings were mostly 1.6 to 3 times too large."}, "notes": ["The gradients are for atoms at rest. Vzz is the tensor's principal value of largest size. A coupling is the size of eQVzz/h, for the isotope's tabulated quadrupole moment Q (Stone, IAEA, INDC(NDS)-0833, 2021). A site's number counts its element's sites in the structure's order.", "The gradients are those of the magnetic state, whose order, uneven filling of the orbitals or slight distortion can give a site a gradient or an asymmetry that the structure's symmetry forbids. Where it makes a site's atoms differ, the largest is given. An NQR line leaves out the hyperfine field of that order, which would split it.", "The remaining notes are on the crystal's structure and ground state.", "r²SCAN puts the magnetic metals Cr, Fe and Co too low in energy beside many of their compounds, so one that has been made can seem unstable, most of all where that element is among its competing phases.", "r²SCAN can give a metal moments that are too large, or that the real one lacks, and can choose the wrong order."], "caution": "Some of these results are doubtful; see the notes after them.", "structure": {"cell": {"a": 4.804, "b": 8.451, "c": 8.524}, "sites": [["Y", "2a", 0, 0, 0], ["V", "2a", 0, 0, 0.3712], ["Fe", "2a", 0, 0, 0.645], ["Fe", "2b", 0, 0.5, 0.2743], ["Fe", "2b", 0, 0.5, 0.7352], ["Fe", "4d", 0, 0.288, 0.5081], ["Fe", "4d", 0, 0.3561, 0.0082], ["Fe", "8e", 0.2513, 0.2511, 0.2555]], "relaxed_in": "r²SCAN", "starting_structure": "a calculated one from the Materials Project"}, "values": {"sites": {"Y": {"Vzz_1e21_V_per_m2": 2.21, "asymmetry": 0.03}, "V": {"Vzz_1e21_V_per_m2": -2.34, "asymmetry": 0.27, "Vzz_axis": "along b", "isotope": "51V", "quadrupole_coupling_size_MHz": 2.94, "highest_NQR_line_MHz": 0.625}, "Fe1": {"Vzz_1e21_V_per_m2": -2.62, "asymmetry": 0.64}, "Fe2": {"Vzz_1e21_V_per_m2": -4.62, "asymmetry": 0.62}, "Fe3": {"Vzz_1e21_V_per_m2": -6.47, "asymmetry": 0.13}, "Fe4": {"Vzz_1e21_V_per_m2": -6.16, "asymmetry": 0.92}, "Fe5": {"Vzz_1e21_V_per_m2": 2.28, "asymmetry": 0.65}, "Fe6": {"Vzz_1e21_V_per_m2": -4.3, "asymmetry": 0.8}}}, "ground_state": {"method": "r²SCAN", "program": "dft", "energy_above_hull_meV_per_atom": 27, "magnetic_order": "ferrimagnetic"}, "notes_on_the_results": {"notes": ["By Löwdin's projections, V's d orbitals hold 3.88 electrons, and dxy + dx²−y² − (dxz + dyz)/2 − dz² is −0.01, with z along the axis of Vzz. These counts move charge from anions to cations, so they compare only between sites with like neighbours, and to about 0.03 electron. A positive imbalance makes Vzz more positive, but uneven p orbitals, which aren't counted, often outweigh it.", "At Y, Fe1, Fe2, Fe3, Fe4, Fe5 and Fe6, a coarser mesh of k-points may change the gradient by up to a quarter, or by 0.04 × 10²¹ V/m² where it is small.", "Where the asymmetry is near 1, Vzz's sign and axis say little."]}, "run_times": {"this_property": ["r²SCAN single point with electric field gradients, 2 runs (13 atoms, spin-polarised): 87 s (500 k-points) and 3.2 min (1,215 k-points) on 16 vCPUs (AMD EPYC).", "r²SCAN single point (13 atoms, 500 k-points, spin-polarised): 1.8 min on 16 vCPUs (AMD EPYC).", "Together these used 1.7 vCPU-hours."]}}